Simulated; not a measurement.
{"material": "amorphous SiO₂/largely crystalline HfO₂ with an oxide layer of 50% Dy and 50% In, at 3.6×10¹⁴ cations/cm²", "family": "thinner and thicker dipole layers between amorphous silica and largely crystalline hafnia", "design": {"dopant": "Dy", "codopant": "In", "share": 50, "cations": 4}, "added_cations_1e14_per_cm2": {"Dy": 1.81, "In": 1.81}, "method": "Learned potentials made this structure. NEP89 quenched the two films, and PET-MAD relaxed them, and then, with every mass set to 25 u, melted the middle of the stack at 5000 K, held it at 3200 K for 4.5 ps, cooled it to 1400 K in 9 ps and then to 100 K, and relaxed it. r²SCAN in our DFT code at 500 eV (PAW, Γ point, dipole correction) then relaxed it for up to 12 steps, towards 0.12 eV/Å. Atoms tagged 0 stayed where the potentials put them, and those tagged 2 moved as one body. The undoped stacks' and crystalline oxides' values were calculated beforehand in our DFT code, with the same PAW files. A threshold shift is the vacuum step of a blank, which is the same stack with a layer of HfO₂, less this stack's. The learned potential is poor for open 4f shells, so it melted Y in place of Dy, and only the DFT relaxation tells the two apart. There Dy is trivalent, with its 4f electrons held in the core, so their levels are left out of the gap. The blank's layer has as many cations as this one. What HSE06 adds to the blank is taken from a blank with eight. No cell was tested for whether bonds still join the silica to the hafnia.", "check_against_measurements": "At this dose the method failed its check. With La, Al and Y, mean shifts from the blank were 0.165 V off, where predicting no shift gives 0.166, though the three came out in the measured order. From the stack with no layer, which wasn't the check's zero, they were 0.05 V off. The measured values were interpolated or scaled from other doses, and the other elements and quantities are unchecked at this one. Measured with Dy alone, in other stacks: about −0.25 V from a 1 nm cap, of which an unknown share reached the interface (Van Elshocht et al., Journal of Vacuum Science and Technology B 27, 209, 2009). No measured shift was compared for In.", "limits": "There is no silicon channel, gate metal or fixed charge, and the layer was put at the interface by hand. The potentials have no explicit long-range electrostatics. PET-MAD's energies favour large dipoles more than r²SCAN's do, so it probably exaggerates differences between layers. The slab's free faces can set its gap. The melt's height is fixed by an assumed volume for each oxide, which the added thickness mostly repeats.", "note": "This is one small glass. Its step scatters from glass to glass by 0.6 to 1.2 V, depending on the layer, so only the mean of many is a prediction. A state's shares are as our DFT code divides it among the atoms, and another division would give other shares.", "caution": "Some of these results are doubtful; see the notes after them.", "zero_of_the_shifts": "The blank only adds HfO₂ to HfO₂, which should shift nothing, yet its vacuum step lies 0.21 ± 0.05 V from that of the stack with no layer, for an unknown cause. So the zero of these shifts is unsure by about that much, and those from the blank were mostly more negative than the measured ones. This layer's mean shift is negative from the blank and positive from the stack with no layer, so the calculation doesn't show which way it moves a threshold.", "threshold_shift_of_all_cells_V": {"mean": -0.118, "standard_error": 0.064, "cells": 128, "mean_from_the_stack_with_no_layer": 0.095}, "r2SCAN": {"vacuum_step_hafnia_less_silica_eV": -2.118, "slab_gap_eV": 3.374, "highest_filled_state_shares": {"O": 0.96, "Si": 0.03, "Hf": 0.01, "In": 0.0, "Dy": 0.01}, "lowest_empty_state_shares": {"O": 0.55, "Si": 0.04, "Hf": 0.04, "In": 0.35, "Dy": 0.02}, "threshold_shift_V": 0.52, "largest_force_left_eV_per_angstrom": 0.095, "dopants": {"Dy": {"effective_coordination_number": 4.48, "oxygen_bond_angstrom": 2.211, "share_of_its_oxygens_on_Si": 0.8, "share_of_its_oxygens_on_Hf": 0.2}, "In": {"effective_coordination_number": 3.99, "oxygen_bond_angstrom": 2.078, "share_of_its_oxygens_on_Si": 0.67, "share_of_its_oxygens_on_Hf": 0.17}}, "Si_O_Si_bridges": 40, "oxygens_on_one_Si": 16, "O_O_bonds": 0}, "structure_from_the_learned_potentials": {"cell_angstrom": [10.5, 10.5, 28.0], "elements": "O O Si O O Si O Si Si O O O Si O O O O O O O O O O Si O O O O O Si Si O Si Si O O O O Si O O O O Si Si O Si Si Si O O Si Si O Si O O O Si O O O Si O Si O O Si O O O Si O O Hf O O O Hf O Hf O O O O O O Hf O O Hf O O O O O Hf O Hf O Hf O Hf O Hf Hf O Hf Hf Hf O Hf O O Hf O O Hf O Hf O Hf O O O O O O O O Hf Hf O Hf O O O O Hf O Hf O O O O O O In In O Dy O Dy O", "tags": "1011100100000111101111000110011001011110001000101000001011010010000110101212212112111221121111211222112222122221212121221122122111121112222112121111111111", "positions_angstrom": [[2.271, 9.223, 10.514], [4.267, 9.809, 8.87], [9.843, 9.848, 12.127], [5.598, 5.813, 17.066], [8.976, 9.626, 10.752], [1.011, 0.326, 6.823], [6.202, 9.382, 6.949], [9.061, 4.304, 12.592], [4.406, 6.244, 7.291], [1.91, 1.123, 5.721], [3.037, 5.492, 7.682], [6.726, 3.792, 5.262], [10.164, 8.204, 6.71], [1.115, 6.885, 10.233], [9.554, 2.805, 13.163], [0.348, 8.557, 12.233], [9.068, 4.029, 10.985], [7.624, 4.59, 7.68], [4.689, 5.737, 13.21], [2.247, 5.628, 14.268], [0.257, 0.687, 12.15], [2.681, 1.264, 10.087], [8.337, 10.475, 7.94], [10.288, 6.881, 9.251], [7.386, 8.302, 8.988], [1.93, 3.816, 9.416], [7.196, 7.947, 11.751], [5.408, 3.419, 7.543], [9.9, 5.67, 8.245], [1.637, 7.981, 11.348], [3.42, 6.592, 13.67], [10.489, 1.35, 7.528], [3.357, 1.663, 6.248], [2.53, 2.829, 10.583], [8.288, 2.269, 6.608], [1.376, 2.949, 11.753], [3.919, 3.33, 11.151], [0.453, 6.063, 17.029], [8.073, 8.255, 10.465], [9.252, 4.658, 5.758], [2.946, 2.609, 7.529], [0.332, 9.541, 6.097], [2.715, 7.407, 12.405], [2.288, 4.052, 7.857], [7.985, 3.82, 6.29], [8.599, 2.178, 9.244], [7.959, 2.99, 10.441], [4.647, 9.438, 7.329], [2.781, 10.297, 9.419], [0.233, 6.815, 6.075], [1.908, 10.267, 8.047], [6.268, 4.406, 8.533], [8.918, 1.454, 7.846], [4.84, 5.424, 5.926], [1.994, 1.833, 15.681], [10.433, 8.205, 8.324], [2.848, 7.985, 18.142], [6.622, 3.906, 10.015], [7.622, 9.087, 7.603], [9.085, 6.985, 10.321], [4.16, 0.255, 6.476], [5.475, 5.844, 8.5], [0.544, 2.122, 12.831], [4.175, 7.852, 7.082], [10.364, 5.351, 6.713], [8.543, 8.26, 6.55], [1.026, 4.237, 6.856], [6.844, 9.233, 15.722], [3.809, 7.574, 14.957], [4.233, 2.712, 5.332], [7.254, 2.115, 11.575], [5.255, 3.833, 5.947], [5.85, 2.388, 13.878], [6.651, 0.664, 22.678], [6.902, 2.334, 18.604], [6.654, 4.164, 22.688], [1.4, 0.662, 22.679], [6.512, 0.08, 14.898], [2.695, 9.404, 22.309], [7.587, 4.797, 13.038], [1.73, 5.942, 18.57], [9.421, 2.412, 20.919], [5.618, 0.66, 19.114], [1.346, 2.113, 14.233], [9.7, 7.357, 15.154], [9.092, 7.664, 22.731], [6.699, 5.91, 20.726], [4.301, 4.18, 17.496], [5.511, 4.153, 19.106], [6.696, 9.414, 20.721], [0.412, 5.749, 14.874], [0.25, 9.417, 17.184], [3.11, 5.781, 17.083], [5.532, 7.646, 19.05], [6.7, 2.42, 20.724], [3.086, 0.657, 15.496], [9.434, 4.207, 17.366], [1.448, 5.908, 20.726], [2.698, 2.408, 22.312], [6.652, 7.665, 22.68], [4.342, 7.426, 16.831], [0.22, 0.775, 19.087], [7.947, 9.41, 22.305], [4.168, 9.406, 20.919], [0.034, 0.662, 21.205], [7.948, 2.41, 22.309], [7.951, 4.126, 18.836], [7.948, 5.911, 22.311], [2.696, 5.906, 22.314], [0.033, 7.661, 21.205], [3.841, 7.658, 22.736], [6.704, 9.431, 18.683], [3.846, 4.156, 22.738], [5.637, 9.182, 16.875], [5.282, 7.658, 21.208], [6.834, 7.841, 15.006], [4.17, 5.908, 20.926], [9.514, 0.586, 17.433], [1.4, 7.658, 22.681], [0.037, 4.161, 21.209], [0.332, 4.123, 18.869], [9.563, 7.655, 17.212], [9.092, 0.658, 22.73], [9.419, 9.412, 20.913], [8.385, 5.9, 17.119], [3.84, 0.653, 22.732], [1.45, 2.418, 20.725], [2.767, 0.645, 18.585], [10.108, 4.108, 15.512], [2.855, 4.071, 18.926], [1.664, 9.495, 18.649], [5.287, 4.16, 21.213], [5.591, 2.589, 17.02], [1.776, 2.335, 18.608], [0.756, 1.671, 16.778], [4.173, 2.411, 20.925], [1.446, 9.409, 20.722], [9.096, 4.159, 22.732], [5.282, 0.658, 21.206], [0.372, 7.598, 19.057], [6.946, 5.972, 18.608], [1.403, 4.161, 22.687], [8.061, 7.818, 18.644], [9.42, 5.911, 20.922], [8.533, 2.344, 17.104], [2.8, 2.981, 16.559], [8.192, 9.522, 16.654], [4.968, 1.396, 15.439], [7.527, 1.184, 13.369], [8.067, 0.53, 18.803], [5.516, 3.969, 12.361], [9.983, 5.546, 13.054], [8.043, 7.026, 13.477], [8.789, 10.028, 13.363]]}, "structure_after_r2SCAN": {"cell_angstrom": [10.5, 10.5, 28.0], "elements": "O O Si O O Si O Si Si O O O Si O O O O O O O O O O Si O O O O O Si Si O Si Si O O O O Si O O O O Si Si O Si Si Si O O Si Si O Si O O O Si O O O Si O Si O O Si O O O Si O O Hf O O O Hf O Hf O O O O O O Hf O O Hf O O O O O Hf O Hf O Hf O Hf O Hf Hf O Hf Hf Hf O Hf O O Hf O O Hf O Hf O Hf O O O O O O O O Hf Hf O Hf O O O O Hf O Hf O O O O O O In In O Dy O Dy O", "tags": "1011100100000111101111000110011001011110001000101000001011010010000110101212212112111221121111211222112222122221212121221122122111121112222112121111111111", "positions_angstrom": [[2.283, 9.187, 10.51], [4.267, 9.809, 8.87], [9.858, 9.782, 12.094], [5.493, 5.495, 16.964], [8.961, 9.594, 10.744], [1.011, 0.326, 6.823], [6.202, 9.382, 6.949], [9.032, 4.157, 12.574], [4.406, 6.244, 7.291], [1.91, 1.123, 5.721], [3.037, 5.492, 7.682], [6.726, 3.792, 5.262], [10.164, 8.204, 6.71], [1.122, 6.85, 10.213], [9.537, 2.658, 13.08], [0.348, 8.487, 12.211], [9.003, 3.988, 10.966], [7.624, 4.59, 7.68], [4.657, 5.62, 13.15], [2.198, 5.476, 14.161], [0.29, 0.596, 12.037], [2.667, 1.237, 10.082], [8.337, 10.475, 7.94], [10.288, 6.881, 9.251], [7.386, 8.302, 8.988], [1.914, 3.81, 9.41], [7.179, 7.93, 11.747], [5.408, 3.419, 7.543], [9.9, 5.67, 8.245], [1.649, 7.935, 11.328], [3.383, 6.46, 13.62], [10.489, 1.35, 7.528], [3.357, 1.663, 6.248], [2.507, 2.803, 10.555], [8.288, 2.269, 6.608], [1.352, 2.912, 11.72], [3.9, 3.288, 11.119], [0.355, 5.799, 16.949], [8.057, 8.232, 10.461], [9.252, 4.658, 5.758], [2.946, 2.609, 7.529], [0.332, 9.541, 6.097], [2.716, 7.346, 12.388], [2.288, 4.052, 7.857], [7.985, 3.82, 6.29], [8.599, 2.178, 9.244], [7.903, 2.943, 10.429], [4.647, 9.438, 7.329], [2.776, 10.274, 9.417], [0.233, 6.815, 6.075], [1.908, 10.267, 8.047], [6.268, 4.406, 8.533], [8.918, 1.454, 7.846], [4.84, 5.424, 5.926], [1.89, 1.548, 15.591], [10.433, 8.205, 8.324], [2.701, 7.658, 18.105], [6.578, 3.863, 10.011], [7.622, 9.087, 7.603], [9.086, 6.973, 10.327], [4.16, 0.255, 6.476], [5.475, 5.844, 8.5], [0.531, 2.017, 12.743], [4.175, 7.852, 7.082], [10.364, 5.351, 6.713], [8.543, 8.26, 6.55], [1.026, 4.237, 6.856], [6.719, 8.958, 15.613], [3.746, 7.374, 14.957], [4.233, 2.712, 5.332], [7.212, 2.038, 11.549], [5.255, 3.833, 5.947], [5.744, 2.161, 13.809], [6.515, 0.347, 22.565], [6.785, 2.022, 18.483], [6.518, 3.846, 22.575], [1.263, 0.345, 22.566], [6.399, -0.204, 14.768], [2.559, 9.087, 22.197], [7.564, 4.636, 13.064], [1.62, 5.643, 18.478], [9.285, 2.094, 20.806], [5.496, 0.349, 18.998], [1.324, 1.947, 14.145], [9.632, 7.125, 15.091], [8.956, 7.346, 22.618], [6.563, 5.593, 20.614], [4.19, 3.871, 17.404], [5.395, 3.838, 19.002], [6.56, 9.096, 20.608], [0.377, 5.539, 14.815], [0.127, 9.115, 17.085], [3.003, 5.479, 17.005], [5.386, 7.336, 18.917], [6.564, 2.103, 20.612], [2.96, 0.357, 15.393], [9.321, 3.893, 17.227], [1.311, 5.591, 20.614], [2.562, 2.09, 22.199], [6.515, 7.348, 22.567], [4.242, 7.125, 16.832], [0.091, 0.467, 18.976], [7.811, 9.093, 22.192], [4.031, 9.089, 20.806], [-0.103, 0.344, 21.092], [7.812, 2.092, 22.196], [7.838, 3.811, 18.72], [7.812, 5.593, 22.199], [2.56, 5.588, 22.201], [-0.103, 7.343, 21.093], [3.705, 7.34, 22.624], [6.594, 9.142, 18.567], [3.71, 3.839, 22.626], [5.522, 8.894, 16.768], [5.146, 7.341, 21.096], [6.785, 7.563, 14.913], [4.034, 5.591, 20.813], [9.394, 0.286, 17.315], [1.263, 7.34, 22.569], [-0.1, 3.844, 21.096], [0.206, 3.798, 18.744], [9.441, 7.362, 17.133], [8.956, 0.341, 22.617], [9.283, 9.095, 20.8], [8.282, 5.592, 17.019], [3.704, 0.335, 22.619], [1.314, 2.1, 20.612], [2.63, 0.334, 18.49], [10.071, 3.873, 15.406], [2.741, 3.762, 18.841], [1.524, 9.192, 18.55], [5.151, 3.843, 21.1], [5.475, 2.282, 16.905], [1.657, 2.031, 18.506], [0.635, 1.371, 16.66], [4.036, 2.093, 20.812], [1.31, 9.092, 20.61], [8.959, 3.842, 22.619], [5.145, 0.341, 21.094], [0.224, 7.296, 18.967], [6.84, 5.649, 18.494], [1.267, 3.843, 22.574], [7.923, 7.507, 18.549], [9.284, 5.594, 20.81], [8.413, 2.038, 16.973], [2.688, 2.678, 16.491], [8.051, 9.244, 16.574], [4.84, 1.097, 15.306], [7.433, 0.988, 13.286], [7.956, 0.234, 18.702], [5.487, 3.826, 12.366], [9.963, 5.397, 13.009], [8.036, 6.846, 13.38], [8.837, 9.982, 13.356]]}, "notes_on_the_results": {"known_limit": "Where our DFT code holds a lanthanide's 4f shell in the core, it uses pslibrary's PAW files with an added f projector. That projector was set by agreement with VASP, so a repeat in VASP isn't wholly independent. "}, "run_times": ["melt and quench of 2 cells with the learned potential PET-MAD, 64 runs (154 atoms): 1,740 to 5,097 s each on 4 vCPUs (AMD EPYC, Intel Xeon).", "r²SCAN relaxation in our DFT code, 128 runs (154 atoms): 79 to 1,364 s each on 16 vCPUs (AMD EPYC, Intel Xeon).", "HSE06 single point in our DFT code, 4 runs (154 atoms): 399 to 471 s each on 16 vCPUs (AMD EPYC)."]}